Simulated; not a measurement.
{"formula": "La3CoAlS7", "space_group": "P6_3", "property": "thermal expansion", "method": {"name": "the quasi-harmonic approximation to first order (Grüneisen's relation), by finite displacements in r²SCAN", "program": "The DFT code for the forces and stresses, with our own scripts for the phonons and their sums", "known_error": "In our test of r²SCAN on 31 insulators without moments, mostly simple and all bonded in three dimensions, the mean coefficient near 300 K was typically 9% from the measured one, and nine in ten were within 20%, while the seven whose axes were compared, all uniaxial, were typically 1 × 10⁻⁶/K off along an axis and 4 at worst, which a crystal that expands more may exceed."}, "notes": ["The phonons are frozen waves at one special wavevector, in a supercell of 96 atoms, with the crystal pulled and pushed by up to 0.8%.", "The modes and the stiffness are kept as at 0 K, so above 300 K a real crystal's coefficient usually rises further than these do.", "The full quasi-harmonic approximation, which lets the crystal soften as it swells and here, as a simplification, takes each frequency as a straight line in the strain, tends to overshoot in insulators.", "The listed modes are at the volume of 0 K, and their Grüneisen parameters are for pressure from all sides. A single mode's is less sure than a group's, above all at a low frequency.", "Left out are defects, melting and other changes of phase, and any anharmonicity beyond the modes' shift with strain.", "The spins are held in their order of 0 K at every temperature, so the change of volume as that order is lost, as in Invar, is left out too, as is their heat capacity.", "Heat's excitation of an ion's low-lying d or f levels isn't calculated, so where such levels are unequally filled the axes can be far off.", "A mean coefficient is over the directions, and at one temperature unless a range is named. The bulk moduli are Reuss's bound. Those at 0 and 300 K are the static lattice's at those temperatures' volumes, so they have only the softening that comes from swelling. The modes are grouped by frequency, and their Grüneisen parameters are weighted by heat capacity. Those, the thermal pressures and any compliances are at the volume of 0 K with zero-point motion, and the mean coefficient is the thermal pressure over three times the modulus there.", "Wavevectors q are in the reciprocal axes of the conventional cell.", "The remaining notes are on the crystal's structure and ground state.", "r²SCAN can choose the wrong magnetic order, or give one to a crystal that really has none."], "caution": "The crystal's structure or ground state is in some doubt; see the notes after the results.", "values": {"mean_linear_expansion_at_300_K_1e-6_per_K": 9.7, "expansion_by_axis_at_300_K_1e-6_per_K": {"a": 11.8, "b": 11.8, "c": 5.4}, "thermal_pressure_by_axis_at_300_K_MPa_per_K": {"a": 1.9, "b": 1.9, "c": 1.4}, "compliances_at_0_K_per_TPa": {"S11 + S12": 13.3, "S13": -9.43, "S33": 28.8}, "mean_linear_expansion_by_temperature_1e-6_per_K": {"100 K": 6.1, "200 K": 8.8, "300 K": 9.7, "400 K": 10.0, "500 K": 10.2, "700 K": 10.3, "1000 K": 10.4, "1300 K": 10.4}, "mean_linear_expansion_from_300_to_1000_K_1e-6_per_K": 10.2, "fully_quasi_harmonic_expansion_at_300_K_1e-6_per_K": 10.1, "mean_gruneisen_parameter_at_300_K": 0.99, "mean_frequency_by_third_of_the_modes_cm-1": {"lowest": 87, "middle": 186, "highest": 316}, "gruneisen_parameter_by_third_of_the_modes": {"lowest": 1.1, "middle": 0.9, "highest": 1.0}, "part_of_mean_expansion_by_third_of_the_modes_1e-6_per_K": {"lowest": 3.7, "middle": 3.1, "highest": 2.9}, "thermal_pressure_at_300_K_MPa_per_K": 1.6, "zero_point_swelling_percent_of_volume": 0.43, "volume_at_300_K_Å3_per_atom": 23.03, "density_at_300_K_g_per_cm3": 4.37, "static_bulk_modulus_GPa": 58, "bulk_modulus_at_0_K_GPa": 57, "bulk_modulus_at_300_K_GPa": 55, "heat_capacity_at_constant_pressure_at_300_K_J_per_K_mol_atoms": 23.0, "specific_heat_at_300_K_J_per_g_K": 0.38, "calculated_wavevectors": [{"at": "q = (0, 0, 1/4)", "modes_as_cm-1_and_gruneisen_parameter": [[35, 1.2], [36, 1.6], [55, -0.5], [57, 0.9], [60, 1.0], [63, 0.7], [63, -0.7], [65, 1.2], [79, 0.9], [80, 0.9], [81, 0.9], [85, 2.0], [91, 1.0], [93, 2.4], [95, 1.8], [97, 1.2], [99, 1.4], [111, 0.8], [112, 1.0], [114, 1.1], [115, 1.0], [127, 1.4], [142, 0.8], [143, 1.2], [144, 1.0], [146, 1.0], [149, 1.4], [153, 1.4], [158, 0.9], [163, 1.2], [167, 0.4], [176, 1.65], [176, 0.62], [181, 0.18], [187, 0.51], [188, 1.6], [189, 1.36], [190, 1.04], [192, 1.34], [196, 0.65], [202, 0.34], [204, 0.84], [207, 0.49], [208, 0.21], [217, 1.03], [219, 1.11], [220, 0.82], [226, 1.24], [226, 0.37], [229, 1.79], [231, 1.22], [248, 1.22], [248, 2.01], [252, 1.31], [254, 1.3], [259, 1.48], [260, 0.29], [265, 0.13], [278, 0.63], [278, 1.5], [281, 0.57], [286, 1.33], [288, 1.36], [289, 1.29], [355, 0.59], [355, 0.59], [426, 0.6], [427, 0.61], [437, 0.59], [439, 0.59], [480, 1.06], [490, 0.99]]}]}, "structure": {"cell": {"a": 10.153, "c": 6.127}, "sites": [["La", "6c", 0.1438, 0.3742, 0], ["Co", "2a", 0, 0, 0.292], ["Al", "2b", "1/3", "2/3", 0.4225], ["S", "2b", "1/3", "2/3", 0.7845], ["S", "6c", 0.0891, 0.2271, 0.5612], ["S", "6c", 0.1003, 0.5792, 0.2786]], "relaxed_in": "r²SCAN", "starting_structure": "a calculated one from the Materials Project"}, "ground_state": {"method": "r²SCAN", "program": "dft", "energy_above_hull_meV_per_atom": 7, "magnetic_order": "antiferromagnetic"}, "notes_on_the_results": {"notes": ["As a check, a set that samples the zone more coarsely (one special wavevector, in a supercell of 48 atoms) gives a mean coefficient of 9.4 × 10⁻⁶/K and a mean Grüneisen parameter of 0.97, both at 300 K. Along an axis the two sets' coefficients differ by up to 2.2 × 10⁻⁶/K. Both sets were chosen by the learned potential PET-OMat, which gives 9.7 × 10⁻⁶/K for the mean coefficient at 300 K, on a structure that the potential relaxed and DFT didn't.", "In the coarser set of wavevectors, the Grüneisen parameters of the groups of modes differ by up to 0.10, and their mean frequencies by up to 1%.", "Modes with a negative Grüneisen parameter cancel 2% of what the rest adds to the mean coefficient. In the coarser set that share is 3%.", "In DFT the crystal has no imaginary mode at the wavevectors that were calculated for these numbers, near the volume that zero-point motion gives it. It is stable throughout the zone in the learned potential PET-OMat, on a structure that the potential relaxed and DFT didn't.", "A separate calculation of its harmonic spectrum, by frozen waves, found no imaginary mode at its own wavevectors.", "The remaining notes are on the crystal's structure and ground state.", "In its magnetic order, a distortion shifts atoms by up to 0.04 Å, which is averaged out in the structure that is given.", "Without a U, the gap in r²SCAN of a compound with moments on an open d shell can be several times too narrow."]}, "run_times": {"this_property": ["The learned potential PET-OMat, relaxation, and quasi-harmonic phonons in supercells (24-atom unit cell): 4.1 min on 4 vCPUs (AMD EPYC).", "r²SCAN single point (48 atoms, 4×4×4 k-mesh, spin-polarised): 90 s on 16 vCPUs (AMD EPYC).", "r²SCAN single point, 155 runs (48 atoms, spin-polarised): from 37 s (4×4×4 k-mesh) to 8.0 min (48 k-points) on 16 vCPUs, summing to 8.8 h.", "r²SCAN single point, 100 runs (96 atoms, 32 k-points, spin-polarised): 5.4 to 29 min each on 32 vCPUs, summing to 16 h.", "Together these used 660 vCPU-hours."]}}